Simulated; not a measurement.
{"formula": "CuTiF6", "space_group": "P-1", "property": "altermagnetism and spin splitting", "method": {"name": "r²SCAN+U (U = 3 eV on Cu and 1.4 eV on Ti)", "program": "dft", "known_error": "Its classing of a given order agreed with a second analysis for all 137 antiferromagnets in our tests, so it is as sure as the calculated order and structure."}, "notes": ["These values belong to the calculated collinear order, which may well not be the real one, and another order would have others.", "The remaining notes are on the crystal's structure and ground state.", "In our tests on five chlorides and bromides, the gap in r²SCAN with a U was up to 1.5 eV too narrow. We have tested no fluoride, whose gap may be several eV too narrow.", "r²SCAN+U can choose the wrong magnetic order, or give one to a crystal that really has none.", "With a U, an order of the d orbitals can distort a crystal far more than it really does."], "structure": {"cell": {"a": 5.038, "b": 5.095, "c": 5.32, "alpha": 91.82, "beta": 116.54, "gamma": 119.06}, "sites": [["Cu", "1a", 0, 0, 0], ["Ti", "1g", 0, 0.5, 0.5], ["F", "2i", 0.1103, 0.8608, 0.7486], ["F", "2i", 0.1202, 0.7372, 0.2644], ["F", "2i", 0.4716, 0.6214, 0.7373]], "relaxed_in": "r²SCAN+U (U = 3 eV on Cu and 1.4 eV on Ti)", "starting_structure": "a calculated one from the Open Quantum Materials Database"}, "values": {"is_altermagnet": false, "largest_spin_moment_within_a_sphere_μB": 0.84}, "ground_state": {"method": "r²SCAN+U", "program": "dft", "energy_above_hull_meV_per_atom": 0, "magnetic_order": "antiferromagnetic"}, "notes_on_the_results": {"notes": ["In the calculated order, spins are opposed in all of the Cu–Cu pairs at 5.04 Å and in all at 5.10 Å. The real crystal's pattern can be another.", "It isn't an altermagnet, since a translation takes one spin's atoms to the other's, which makes the two spins' bands the same at every k-point. None of the orders that were searched is one.", "The remaining notes are on the crystal's structure and ground state.", "The crystal's relaxation began in space group R-3 with 8 atoms in the primitive cell, and didn't keep that symmetry."]}}